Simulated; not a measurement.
{"formula": "Na2CuMnBr6", "space_group": "P1", "property": "refractive index and optical absorption", "method": {"name": "r²SCAN+U+rVV10 by independent particles, moved to HSE06's gap, without excitons, local fields, phonons or spin–orbit coupling", "program": "dft", "known_error": "We have no test on magnets, and in our tests on 54 other crystals with direct gaps over 1.2 eV, it missed the refractive index measured below the gap by 3% on average."}, "notes": ["The onsets share the error of HSE06's gap. In our tests on 44 magnetic insulators of 3d metals, HSE06 missed the measured gap, mostly an edge of absorption, by 0.7 eV on average, and was usually too wide.", "The remaining notes are on the crystal's structure and ground state.", "r²SCAN binds monovalent Cu in halides too weakly against divalent Cu and the metal, by 0.3 to 0.5 eV for each Cu atom in our tests against measurement. So it makes the real CuCl, CuBr and CuI unstable, and halides with less Cu too stable.", "r²SCAN+U+rVV10 can choose the wrong magnetic order, or give one to a crystal that really has none."], "caution": "Some of these results are doubtful; see the notes after them.", "values": {"refractive_index_at_long_wavelengths": 1.92, "electronic_permittivity": 3.68, "refractive_index_at_589_nm": 1.98, "refractive_index_at_589_nm_by_polarisation": {"at 38° from b": 1.85, "at 50° from a": 1.97, "at 41° from a": 2.12}, "birefringence_at_long_wavelengths": 0.139, "birefringence_at_589_nm": 0.261, "abbe_number": null, "onset_of_direct_absorption_at_1_per_μm_eV": 1.8, "onset_above_band_gap_eV": 0.05, "onset_of_direct_absorption_at_10_per_μm_eV": 2.74, "direct_absorption_at_589_nm_per_μm": 8.9, "efficiency_of_an_ideal_solar_cell_0.5_μm_thick_by_direct_absorption_percent": 25.1}, "structure": {"cell": {"a": 6.696, "b": 7.428, "c": 11.911, "alpha": 98.73, "beta": 90.25, "gamma": 109.34}, "sites": [["Na", "1a", 0, 0, 0], ["Na", "1a", 0.0303, 0.5503, 0.1675], ["Na", "1a", 0.3109, 0.5963, 0.7672], ["Na", "1a", 0.5803, 0.1651, 0.5143], ["Cu", "1a", 0.0342, 0.0726, 0.3296], ["Cu", "1a", 0.5524, 0.0995, 0.8208], ["Mn", "1a", 0.047, 0.1194, 0.6625], ["Mn", "1a", 0.5172, 0.0183, 0.1656], ["Br", "1a", 0.2578, 0.7691, 0.9985], ["Br", "1a", 0.2712, 0.257, 0.199], ["Br", "1a", 0.2743, 0.8785, 0.3332], ["Br", "1a", 0.2959, 0.368, 0.5462], ["Br", "1a", 0.2983, 0.2683, 0.8679], ["Br", "1a", 0.3052, 0.9075, 0.6573], ["Br", "1a", 0.727, 0.2325, 0.0145], ["Br", "1a", 0.7451, 0.7917, 0.1632], ["Br", "1a", 0.7507, 0.8699, 0.7864], ["Br", "1a", 0.8153, 0.2854, 0.3248], ["Br", "1a", 0.8287, 0.9065, 0.4768], ["Br", "1a", 0.8376, 0.3614, 0.7212]], "relaxed_in": "r²SCAN+U+rVV10 (U = 1.7 eV on Mn)", "starting_structure": "a calculated one from the Alexandria database"}, "ground_state": {"method": "r²SCAN+U+rVV10", "program": "dft", "energy_above_hull_meV_per_atom": 50, "magnetic_order": "ferrimagnetic", "kind_of_order_is_decided_in_this_method": false}, "notes_on_the_results": {"notes": ["Every transition is moved up by 1.04 eV, which makes the least direct gap 1.80 eV, as in HSE06. The band gap in HSE06 is 1.74 eV, and without phonons nothing is absorbed between the two.", "The transition across r²SCAN+U+rVV10's least direct gap, at Γ, is weak: its Kane energy 2|p|²/m is 0.02 eV, as a mean over polarisations. No transition at that point up to 3.0 eV higher has a mean Kane energy of 1 eV.", "The polarisations' onsets lie close together: their spread, from where one reaches 1 per μm to where all do, is 0.07 eV.", "Up to 9 eV, the mean ε₂, smoothed by 0.1 eV, has peaks of 1.2 at 2.0 eV and 1.3 at 2.8 eV.", "Light of 589 nm lies above the direct gap, so the index there is the real part of a complex one, which we haven't tested and which can change fast with the wavelength. The mean index doesn't rise from 656 nm to 486, where it is 2.13 and 2.01, so it has no Abbe number.", "Sunlight (AM1.5G) offers 21.3 mA/cm² above the band gap of 1.74 eV, of which a film 500 nm thick on a mirror, with no reflection at its front, absorbs 18.9 by direct transitions. With only the radiative loss of a perfect absorber with that gap, a film's efficiency would be 25.1%. That is as uncertain as the absorption near the edge.", "The shift exceeds the gap that it corrects, so the strength of the absorption near the edge is uncertain. Where that absorption is strong, the index is uncertain too, even at long wavelengths. In a magnet one shift for all transitions is crude, and those within an ion's own shell, which colour many such crystals, are missing.", "The remaining notes are on the crystal's structure and ground state.", "The crystal's relaxation began in space group R3 with 10 atoms in the primitive cell, and didn't keep that symmetry.", "The magnetic order is undecided, since an order that lay near or below parallel spins in rougher runs has no final run on this structure.", "The crystal has moments on Cu, which has no U, and in our tests on such compounds the gap in r²SCAN+U+rVV10 was typically a third of HSE06's."]}, "run_times": {"this_property": ["HSE06 single point with band energies (20 atoms, 18 k-points, bands at 6 k-points, spin-polarised): 2.2 min on 32 vCPUs (Intel Xeon).", "r²SCAN+U+rVV10 single point with independent-particle optics (20 atoms, 80 k-points, 207 bands, k·p interpolation between the k-points, spin-polarised): 5.6 min on 16 vCPUs (Intel Xeon).", "r²SCAN+U+rVV10 single point with independent-particle optics (20 atoms, 80 k-points, 1 k-point for the optics, 41 empty bands, spin-polarised): 3.9 min on 16 vCPUs (Intel Xeon).", "Together these used 3.7 vCPU-hours."]}}